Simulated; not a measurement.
{"formula": "Gd2O2BrCl", "space_group": "P4mm", "property": "effective masses", "method": {"name": "r²SCAN+rVV10 without spin–orbit coupling or phonons, as the bare bands' conductivity masses, averaged over each edge's carriers at 300 K", "program": "The DFT code and BoltzTraP2 26.3.1"}, "notes": ["A carrier's mass is the harmonic mean over directions.", "The distance to the next band is the least at one k-point, among the states within 0.1 eV of the edge.", "A density-of-states mass is that of one band with both spins which would hold as many carriers.", "Spin–orbit coupling on its heavy atoms can change the masses markedly.", "The moments are held in their order, which a real crystal may have lost at 300 K. Another order, even of nearly the same energy, can halve or double a heavy mass.", "The remaining notes are on the crystal's structure and ground state.", "The gap in r²SCAN+rVV10 is typically 20 to 30% too narrow, by our tests.", "r²SCAN+rVV10 can choose the wrong magnetic order, or give one to a crystal that really has none."], "caution": "Some of these results are doubtful; see the notes after them.", "values": {"electron_mass_mₑ": 3.3, "electron_masses_by_direction_mₑ": {"in the ab plane": 2.3, "along c": 18}, "electron_density_of_states_mass_mₑ": 2.1, "effective_density_of_conduction_states_at_300_K_per_cm3": 7.8e+19, "conduction_bottom_at": "Γ", "distance_to_the_next_conduction_band_of_its_spin_eV": 0.14, "distance_to_the_conduction_bottom_of_the_other_spin_eV": 0.07, "hole_mass_mₑ": 1.9, "hole_masses_by_direction_mₑ": {"in the ab plane": 1.8, "along c": 2.1}, "hole_density_of_states_mass_mₑ": 3.2, "effective_density_of_valence_states_at_300_K_per_cm3": 1.4e+20, "valence_top_at": "Γ", "distance_to_the_next_valence_band_of_its_spin_eV": 0.0, "distance_to_the_valence_top_of_the_other_spin_eV": 0.01}, "structure": {"cell": {"a": 3.906, "c": 7.246}, "sites": [["Gd", "1a", 0, 0, 0], ["Gd", "1b", 0.5, 0.5, 0.3192], ["O", "2c", 0.5, 0, 0.1623], ["Br", "1a", 0, 0, 0.5351], ["Cl", "1b", 0.5, 0.5, 0.8181]], "relaxed_in": "r²SCAN+rVV10", "starting_structure": "a calculated one from the Open Quantum Materials Database"}, "ground_state": {"method": "r²SCAN+rVV10", "program": "dft", "energy_above_hull_meV_per_atom": 9, "magnetic_order": "ferrimagnetic"}, "notes_on_the_results": {"notes": ["Two bands of one spin meet at the valence top, to within 5 meV.", "The conduction bottom may be gadolinium's empty 4f level, as it chiefly was in 13 of the 29 crystals with Gd and a gap over 4 eV whose edges we analysed. The electrons' masses then depend strongly on where that level falls, and in one repeat a second code's was nearly three times as heavy.", "The remaining notes are on the crystal's structure and ground state.", "The crystal's strongest bonds, judged by their lengths, formed layers before its relaxation, and now form a three-dimensional network.", "Its opposed Gd moments are equal, as in an antiferromagnet, and it counts as ferrimagnetic only because no symmetry relates their sites."], "on_the_method": {"known_error": "We have no test on magnets or on bands as narrow as its electrons', whose masses depend strongly on the functional, and whose real carriers often hop as small polarons."}}, "run_times": {"this_property": ["r²SCAN+rVV10 single point with band energies, 2 runs (6 atoms, 392 k-points, spin-polarised): 23 s (bands at 45 k-points) and 25 s (bands at 60 k-points) on 4 vCPUs (Intel Xeon).", "r²SCAN+rVV10 single point with band energies, 4 runs (6 atoms, 392 k-points, spin-polarised): from 13 s (bands at 256 k-points) to 20 s (bands at 320 k-points) on 16 vCPUs (Intel Xeon), summing to 69 s.", "BoltzTraP2, band interpolation and Boltzmann transport (6 atoms, 19 bands, 572 irreducible k-points): 35 s on 4 vCPUs (AMD EPYC).", "Together these used 24 vCPU-minutes."]}}